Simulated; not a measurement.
{"formula": "CeAuSn", "space_group": "P6_3mc", "property": "relaxed structure and formation energy", "method": {"name": "r²SCAN", "program": "our DFT code", "known_error": "On alloys and other crystals with few anions or none in our tests, it missed measured formation enthalpies by 0.05 eV per atom and volumes by 1.5% on average."}, "notes": ["A learned potential took the relaxation's first steps, and DFT finished it. No distortion of lower symmetry was looked for, except any that an order of spins or orbitals brings, so the crystal may be unstable against one.", "The values with spin–orbit coupling rest on a further run, with no atom moved and the spins started along c. All the others leave it out. In our tests on six compounds, our DFT code and VASP differed by 0.01 eV per atom on average in the coupling's effect on the formation energy.", "The hull is built from a list of measured and predicted phases of these elements, in the same method. Most of those were relaxed by a learned potential and then loosely by DFT, which in a few left the potential's cell as it was.", "In our tests the cohesive energies of 22 transition metals missed by 0.4 eV per atom on average, and a compound carries its elements' errors in proportion.", "The formation energy is relative to fcc Ce, fcc Au and grey Sn.", "r²SCAN leaves the 4f electron of trivalent Ce at the Fermi level, which can make an insulator a metal. A partly filled 4f shell has several states in r²SCAN, and a calculation can end in one that is up to 0.1 eV per atom above the lowest.", "Its gap is called direct or indirect in the zone of the magnetic cell, which is twice as large as the crystal's primitive cell and folds its bands.", "Its two gaps alone don't show whether spin–orbit coupling has inverted the bands.", "In our tests on intermetallic compounds and pnictides of trivalent Ce, HSE06 closed so narrow a gap in about half, and widened it in most others. So the gap in r²SCAN can be too wide as well as too narrow, and the crystal may be a metal.", "r²SCAN can choose the wrong magnetic order, or give one to a crystal that really has none.", "The moment on Ce is the spin alone, without the orbital moment, which opposes the spin and is usually larger."], "caution": "Some of these results are doubtful; see the notes after them.", "values": {"formation_energy_eV_per_atom": -0.898, "energy_above_hull_meV_per_atom": 0, "cohesive_energy_eV_per_atom": 4.45, "band_gap_eV": 0.11, "gap_is_direct": true, "least_direct_gap_eV": 0.11, "density_g_per_cm3": 9.92, "volume_Å3_per_atom": 25.42, "magnetic_order": "antiferromagnetic", "kind_of_order_is_decided_in_this_method": false, "net_moment_μB_per_formula_unit": 0.0, "formation_energy_with_spin_orbit_eV_per_atom": -0.912, "band_gap_with_spin_orbit_eV": 0.09, "dimensions_of_bonding": 3, "is_polar": true, "nearest_neighbours_Å": {"Au–Sn": 2.83, "Ce–Au": 3.12}, "neighbours": {"Ce": "6 Au (3 at 3.12 and 3 at 3.65 Å), 6 Sn (3 at 3.25 and 3 at 3.49 Å) and 2 Ce at 3.89 Å", "Au": "4 Sn (3 at 2.83 and 1 at 3.22 Å) and 6 Ce (3 at 3.12 and 3 at 3.65 Å)", "Sn": "4 Au (3 at 2.83 and 1 at 3.22 Å) and 6 Ce (3 at 3.25 and 3 at 3.49 Å)"}, "lowest_mixture_of_other_formulas": [{"formula": "Ce3Au3Sn4", "space_group": "I-43d", "share_of_atoms": 0.667, "formation_energy_eV_per_atom": -0.752, "structure_is_from": "Alexandria"}, {"formula": "Ce2Au2Sn", "space_group": "P4/mbm", "share_of_atoms": 0.333, "formation_energy_eV_per_atom": -0.812, "structure_is_by_analogy": true}], "energy_above_that_mixture_meV_per_atom": -125}, "measured": ["Measured at an unlisted temperature: a = 4.727 Å and c = 7.716 Å (Zeitschrift für Naturforschung B 56, 1, 2001; COD 7209380). The relaxed volume is 2.1% larger. In the measured cell, the relaxed fractional coordinates put every atom within 0.03 Å of its measured place.", "The measured magnetic order is antiferromagnetic, at low temperature (quoted by Reimann et al., Zeitschrift für Naturforschung B: A Journal of Chemical Sciences, 2023).", "The measured Néel temperature is 4.4 K (quoted by Reimann et al., Zeitschrift für Naturforschung B: A Journal of Chemical Sciences, 2023).", "A real order can be non-collinear, or repeat over a longer distance than any of the few arrangements that are calculated.", "Measured: volume 24.89 Å³/atom (diffraction)."], "structure": {"cell": {"a": 4.76, "c": 7.773}, "sites": [["Ce", "2a", 0, 0, 0], ["Au", "2b", "1/3", "2/3", 0.1907], ["Sn", "2b", "1/3", "2/3", 0.7768]], "relaxed_in": "r²SCAN", "before_relaxation": {"source": "a measured one from the Crystallography Open Database", "space_group": "P6_3mc", "cell": {"a": 4.727, "c": 7.716}, "sites": [["Ce", "2a", 0, 0, 0], ["Au", "2b", "1/3", "2/3", 0.1967], ["Sn", "2b", "1/3", "2/3", 0.7781]]}}, "notes_on_the_results": {"notes": ["Another structure of this formula, one built by analogy with a form of SmAuSn, in space group F-43m, lies 8 meV per atom above the crystal.", "The relaxed crystal is itself among the listed phases, one from the Materials Project, and the Materials Project or the COD lists a sample in its space group.", "The magnetic order is undecided, since the states that were compared may fill their orbitals differently."]}, "run_times": {"relaxation_and_ground_state": ["Our DFT code, r²SCAN single point, 9 runs: from 31 s (6 atoms, 320 k-points, light settings) to 4.3 min (12 atoms, 128 k-points, spin-polarised) on 4 vCPUs (AMD EPYC), summing to 15 min.", "Our DFT code, r²SCAN single point, 4 runs (12 atoms, spin-polarised, light settings): from 35 s (192 k-points) to 78 s (256 k-points) on 16 vCPUs (AMD EPYC), summing to 3.6 min.", "Our DFT code, r²SCAN relaxation, 3 runs (spin-polarised): from 60 s (6 atoms, 320 k-points, 7 steps) to 1.9 min (6 atoms, 847 k-points, 6 steps) on 16 vCPUs (AMD EPYC), summing to 4.0 min.", "Our DFT code, r²SCAN single point with band energies, 2 runs (12 atoms, 128 k-points, spin-polarised): 90 s (bands at 14 k-points) and 2.1 min (bands at 111 k-points) on 16 vCPUs (AMD EPYC).", "Our DFT code, r²SCAN+SOC single point with band energies, 2 runs (12 atoms, 54 k-points): 5.0 min (bands at 12 k-points) and 11 min (with a search for the band edges over many further k-points) on 16 vCPUs (AMD EPYC).", "Together these used 8.2 vCPU-hours."]}}